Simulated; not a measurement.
{"series": "Zn(C2H5)2* → Zn(C2H5)* + C2H5* on Mo(110)", "what_changes": "the layer that covers the face", "about": "These values are gathered from the members' own records, and the series may have further members that aren't given here. A pair of members is compared in the methods that have both. The methods disagree on it if two put it in opposite orders, each by more than any stated margin, and it's otherwise too close to tell if one is within that margin. Signs are counted likewise. A percentage is null where the mean size is within the margin. Agreement between methods doesn't show that they're right.", "quantities": [{"quantity": "the top above the free molecule, in eV", "methods_and_checks": ["Plane-wave PAW DFT. rev-vdW-DF2 made the structures and vibrations, from starts that learned potentials proposed, and r²SCAN+rVV10, optB88-vdW and RPBE are single points on those structures. optB88-vdW is close kin to rev-vdW-DF2, so their agreement shows little. RPBE has no dispersion, so it binds large fragments too weakly, to the slab and to each other. A star marks what is adsorbed. Energies are electronic, with no zero-point energy unless they say so. PET-MAD ran with D3 dispersion. A covered cell keeps its whole layer, and no barrier to getting through that is counted. Against 15 barriers of small molecules on Ru, Rh, Ir and NiAl, derived from measurements (three are those of functionals that match molecular beams, one of them RPBE), the mean absolute error was 0.41 eV (46% of the mean size) in rev-vdW-DF2, 0.50 (55%) in r²SCAN+rVV10, 0.35 (39%) in optB88-vdW and 0.16 (18%) in RPBE. On average rev-vdW-DF2 put the 7 from the gas 0.56 eV (77%) too low, the 5 splittings on the surface 0.29 eV (31%) too low and the 3 recombinations 0.28 eV (22%) too high. In rev-vdW-DF2, 29 differences between them of over 0.2 eV (0.87 on average) were 58% off, and 86% had the right sign. So rev-vdW-DF2 missed our pass mark (0.2 eV and 25%, with differences under 50% off and 85% right in sign). RPBE met it. Trends between faces are barely tested. No measured case had a halogen, a precursor or a large ligand, or was on Mo or a silicide. That check is of clean faces. Among spectators only two values were checked, water's binding among O on Ru and CO's barrier to burning among O on Rh (with 0.44 of a layer, against the measured 0.5), and the mean absolute error was 0.18 eV (20% of the mean size) in rev-vdW-DF2, 0.33 (37%) in r²SCAN+rVV10, 0.18 (21%) in optB88-vdW and 0.27 (30%) in RPBE. These are too few for a pass."], "members": [{"member": "none", "rev-vdW-DF2": -1.65, "r²SCAN+rVV10": -1.93, "optB88-vdW": -1.7, "RPBE": -0.53}, {"member": "(Cp)*, 4 in the cell, or 2.3 a nm² (Cp is cyclopentadienyl, C5H5)", "note": "In DFT a rough band between a minimum of the reactants and one of the products showed no saddle above both, so the top is the highest minimum on it. Its own record lists doubts.", "rev-vdW-DF2": -1.42, "r²SCAN+rVV10": -1.75, "optB88-vdW": -1.5, "RPBE": 0.47}, {"member": "acac*, 4 in the cell, or 2.3 a nm² (acac is acetylacetonate, C5H7O2)", "note": "Its own record lists doubts. ", "rev-vdW-DF2": -0.94, "r²SCAN+rVV10": -1.3, "optB88-vdW": -1.09, "RPBE": 0.85}, {"member": "(CH3)3CN*, 5 in the cell, or 2.9 a nm²", "note": "On the lowest proposed path DFT found no saddle, and its start relaxed straight to the products. Its own record lists doubts.", "r²SCAN+rVV10": -1.36, "optB88-vdW": -0.99, "RPBE": 1.39}, {"member": "C2H5*, 4 in the cell, or 3.6 a nm²", "note": "Its own record lists doubts. ", "rev-vdW-DF2": -1.34, "r²SCAN+rVV10": -1.64, "optB88-vdW": -1.48, "RPBE": 0.26}, {"member": "N(CH3)2*, 4 in the cell, or 3.6 a nm²", "note": "On the lowest proposed path DFT found no saddle, and its start relaxed straight to the products. Its own record lists doubts. ", "r²SCAN+rVV10": -1.04, "optB88-vdW": -0.89, "RPBE": 1.3}, {"member": "Br*, 6 in the cell, or 5.3 a nm²", "note": "Its own record lists doubts. ", "rev-vdW-DF2": -1.07, "r²SCAN+rVV10": -1.32, "optB88-vdW": -1.13, "RPBE": 0.54}, {"member": "I*, 6 in the cell, or 5.3 a nm²", "note": "Its own record lists doubts.", "rev-vdW-DF2": -0.79, "r²SCAN+rVV10": -1.02, "optB88-vdW": -0.82, "RPBE": 0.99}, {"member": "Cl*, 9 in the cell, or 8.0 a nm²", "note": "Its own record lists doubts. ", "rev-vdW-DF2": -0.29, "r²SCAN+rVV10": -0.56, "optB88-vdW": -0.27, "RPBE": 1.71}, {"member": "F*, 12 in the cell, or 10.7 a nm²", "note": "On the lowest proposed path DFT found no saddle, and its start relaxed straight to the products. Its own record lists doubts. ", "rev-vdW-DF2": -1.22, "r²SCAN+rVV10": -1.61, "optB88-vdW": -1.29}, {"member": "O*, 12 in the cell, or 10.7 a nm²", "note": "On the lowest proposed path DFT found no saddle, and its start relaxed straight to the products. Its own record lists doubts. ", "r²SCAN+rVV10": -1.83, "optB88-vdW": -1.61, "RPBE": -0.05}, {"member": "Zn*, 16 in the cell, or 14.3 a nm²", "note": "Its own record lists doubts.", "rev-vdW-DF2": -0.51, "r²SCAN+rVV10": -0.84, "optB88-vdW": -0.61, "RPBE": 0.51}]}]}